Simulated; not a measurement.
{"title": "Surface group's replacement, on hydroxylated hexagonal La₂O₃(0001), with 10.0 OH per nm²: AcOH replaces a surface OH with OAc, releasing H₂O", "sort": "surface group's replacement", "process": "Steps of this sort occur in a surface's treatment before or during atomic layer deposition. These molecules and this surface are one of many combinations that were calculated for comparison, and need not be a working process.", "equation": "OH* + AcOH → OAc* + H₂O", "notation": "A star marks what is bound to the surface.", "surface": "hydroxylated hexagonal La₂O₃(0001), with 10.0 OH per nm²", "molecules": ["AcOH, acetic acid", "H₂O, water"], "series": [{"series": "on several surfaces: AcOH replaces a surface OH with OAc, releasing H₂O", "what_changes": "the surface", "here": "hydroxylated hexagonal La₂O₃(0001), with 10.0 OH per nm²"}, {"series": "on hydroxylated hexagonal La₂O₃(0001), with 10.0 OH per nm²: HY replaces a surface OH with Y, releasing H₂O", "what_changes": "the molecule HY", "here": "AcOH"}], "method": {"slab": "The slab was cut from the bulk crystal, with 2 layers of five planes, of which the lowest is held. Water was split on it, at places that were sought with the learned potential PET-MAD and ranked in r²SCAN+rVV10. Its top layer is an oxyhydroxide, with one OH in twelve buried. Its back is bare and relaxed. The cell has r²SCAN+rVV10's own lattice constants. The ending has many forms. This is the lowest that a search found in this cell, and an adsorbate may bring about a lower one. For this record DFT relaxed all but the 45 held atoms of the slab's 108 (La₃₆H₁₂O₆₀), in a periodic cell of 11.79 by 11.79 Å at 120° (1.20 nm²) that is 30 Å high.", "dft": "Plane-wave PAW DFT in our DFT code, with a cutoff of 540 eV (around which the plane waves fade out), the Γ point alone, Gaussian smearing of 0.01 eV and a dipole correction. Each gas is one molecule in a box, at the same cutoff. Structures were converged on r²SCAN+rVV10's own forces, to 0.03 eV/Å unless a doubt says otherwise, by our optimiser, in which a learned potential only chooses the next point. Each energy is then a single point with a search for lower electronic states, magnetic ones included. The values in HSE06-D3(BJ), rev-vdW-DF2, RPBE and ωB97M-V are such single points on r²SCAN+rVV10's structures, and not those methods' own minima or saddles. RPBE has no dispersion term, so can put a state that dispersion binds, as it does a large adsorbed molecule, far too high.", "search": "Paths were searched with the potential PET-MAD (PET-MAD-S 1.6, learned from r²SCAN without spin), with D3(BJ) added. From 4 choices of reacting atoms it relaxed 224 poses with the bonds half made, tried to climb from 32 of them to saddles, and drove the bonds from 20 other starts, and found 21 paths, repeats included. The choices were of these sorts: in place of an OH bonded to two La, with the molecule's hydrogen going straight to the OH; in place of an OH bonded to two La, with the acid's other oxygen binding. A second learned potential made 164 further searches for saddles and relaxed 200 poses of the adsorbed gas. One of the lowest paths was then tried in DFT. A lower path, or another reaction altogether, may exist. Any barrier between the gas and the path's start wasn't searched for in DFT.", "zero_point_terms": "They are harmonic, from the vibrations of 12 atoms at and around the reacting bonds, with all the others held. Each is for r²SCAN+rVV10's own states, and needn't suit a method whose value is between others."}, "known_errors": ["This sort of step hasn't been checked against measurements. Where 17 of our saddles' energies from the gas were set against experiments, mostly for small molecules on silicon and metals, r²SCAN+rVV10 was off by 0.38 eV on average (70% of their mean size), and too low in 16. On the same structures the error was 0.30 eV (55%) in rev-vdW-DF2, 0.28 eV (51%) in RPBE.", "In 97 random steps of this kind, searched with one potential, a second search with twice the tries found a path more than 0.1 eV lower, or one with no barrier, in 16, where barriers averaged 0.9 eV. Three slower ones hadn't ended, and neither search can find a mechanism that wasn't among its routes.", "On our structures, mostly of non-metals, VASP's single points repeated 133 of r²SCAN+rVV10's barriers to 0.008 eV on average (1% of their mean size), and 159 reaction energies to 0.012 eV (1%). A finer k-mesh moved such values by under 0.01 eV on average (under 1%), and by 0.17 eV at most.", "Energies are electronic ones, extrapolated to no smearing, with no zero-point, thermal or entropy terms and no spin–orbit coupling. They hold for this slab and coverage, and the slab's size wasn't varied for this case."], "doubts": ["Some of these results are doubtful; see the notes after them."], "reacting_bonds": {"site_and_mechanism": "in place of an OH bonded to two La, with the acid's other oxygen binding", "bonds_to_form": ["H116–O101", "La80–O111"], "bonds_to_break": ["O112–H116"], "bonds_free_to_break_or_stay": ["La78–O101", "La80–O101"]}, "outcome": "No barrier was found along this path. DFT followed it downhill to the reacted state. It starts 0.47 eV below the reactants apart, with the gas's nearest atom 2.3 Å from one of the surface's. The path's largest rise is from the path's end to the products apart.", "values": [{"quantity": "barrier from the path's start to its end", "definition": "No saddle was found, in r²SCAN+rVV10. The other methods didn't test that.", "eV": {"r²SCAN+rVV10": 0.0}}, {"quantity": "largest rise", "definition": "Each method's own largest rise from one state to a later one, between the reactants and the products, among the states that it calculated. In r²SCAN+rVV10 it's from the path's end to the products apart.", "eV": {"r²SCAN+rVV10": 0.47, "HSE06-D3(BJ)": 0.42, "rev-vdW-DF2": 0.41, "RPBE": 0.14, "ωB97M-V": 0.3}, "agreement": "The slab's 4 methods with dispersion span 0.17 eV, or 36% of r²SCAN+rVV10's value.", "zero_point_term_to_add_eV": {"r²SCAN+rVV10": -0.11}}, {"quantity": "reaction energy", "definition": "The energy of the products apart less that of the reactants apart. It's negative where the step releases energy. The surface after was relaxed from this path's end, and may not be in its lowest form.", "eV": {"r²SCAN+rVV10": -0.81, "HSE06-D3(BJ)": -0.88, "rev-vdW-DF2": -0.71, "RPBE": -0.36, "ωB97M-V": -0.86}, "agreement": "The slab's 4 methods with dispersion agree on the sign, and span 0.17 eV, or 21% of r²SCAN+rVV10's value. RPBE, without dispersion, has the same sign as r²SCAN+rVV10.", "zero_point_term_to_add_eV": {"r²SCAN+rVV10": -0.06}}, {"quantity": "reaction energy to the lowest product found", "definition": "The same equation's energy, to the lowest product of a separate search over sites and conformers, which a learned potential proposed and DFT relaxed. No path to that product was calculated. This case's series take this value. Its route or site, before it relaxed: in place of an OH bonded to two La, with the molecule's hydrogen going straight to the OH. In it La78 is bonded to O84, O87, O90, O66, O93, O72, O69 and O112; La80 is bonded to O85, O84, O71, O89, O92, O112, O88 and O69; O112 is bonded to C110, La80 and La78.", "eV": {"r²SCAN+rVV10": -0.96, "HSE06-D3(BJ)": -1.01, "rev-vdW-DF2": -0.85, "RPBE": -0.45, "ωB97M-V": -1.0}, "agreement": "The slab's 4 methods with dispersion agree on the sign, and span 0.16 eV, or 17% of r²SCAN+rVV10's value. RPBE, without dispersion, has the same sign as r²SCAN+rVV10."}, {"quantity": "reaction energy before anything leaves", "definition": "The energy of the path's end less that of the reactants apart.", "eV": {"r²SCAN+rVV10": -1.28, "HSE06-D3(BJ)": -1.29, "rev-vdW-DF2": -1.12, "RPBE": -0.51, "ωB97M-V": -1.16}, "agreement": "The slab's 4 methods with dispersion agree on the sign, and span 0.17 eV, or 13% of r²SCAN+rVV10's value. RPBE, without dispersion, has the same sign as r²SCAN+rVV10.", "zero_point_term_to_add_eV": {"r²SCAN+rVV10": 0.05}}, {"quantity": "desorption energy of what leaves", "definition": "The energy of the products apart less that of the path's end. It includes the surface's relaxation afterwards, and no barrier to it was searched for.", "eV": {"r²SCAN+rVV10": 0.47, "HSE06-D3(BJ)": 0.42, "rev-vdW-DF2": 0.41, "RPBE": 0.14, "ωB97M-V": 0.3}, "agreement": "The slab's 4 methods with dispersion agree on the sign, and span 0.17 eV, or 36% of r²SCAN+rVV10's value. RPBE, without dispersion, has the same sign as r²SCAN+rVV10.", "zero_point_term_to_add_eV": {"r²SCAN+rVV10": -0.11}}], "states": {"about": "All of these are r²SCAN+rVV10's, unless a key names another method. An atom's number is its place in the cell, and a bonded neighbour is any atom within about 1.3 times the sum of the covalent radii, which at a saddle can be a mere contact. Energies count from the surface before the step, with any arriving gas far away. Stiff vibrations are the harmonic ones above 1300 cm⁻¹, of the atoms around the reacting bonds alone. A slab's gap and edges are those of the whole thin slab at its k-points, surface states and underside included, so they aren't the material's own. Where a molecule has no bound empty level, its LUMO is a state of its box. The dipole is the whole cell's, and is positive where its positive end is on top.", "in_order": [{"state": "the surface before the step", "is": "a minimum", "lengths_Å": {"La78–O101": 2.5, "La80–O101": 2.48}, "stiff_vibrations_per_cm": [3828], "bonded_neighbours_Å": {"La78": "8 O at 2.44 to 2.71", "La80": "8 O at 2.33 to 2.79", "O101": "H104 0.96, La80 2.48, La78 2.50"}, "bader_charges_e": {"La78": 2.17, "La80": 2.15, "O101": -1.28}, "gap_eV": {"r²SCAN+rVV10": 3.76, "HSE06-D3(BJ)": 4.39}, "band_edges_from_the_vacuum_eV": {"r²SCAN+rVV10": {"highest_filled": -4.61, "lowest_empty": -0.85}, "HSE06-D3(BJ)": {"highest_filled": -5.22, "lowest_empty": -0.83}}, "dipole_e_Å": 0.69}, {"state": "the arriving gas", "is": "a molecule of C₂H₄O₂", "lengths_Å": {"O112–H116": 0.97}, "bonded_neighbours_Å": {"O111": "C110 1.20", "O112": "H116 0.97, C110 1.36", "H116": "O112 0.97"}, "bader_charges_e": {"O111": -1.23, "O112": -1.15, "H116": 0.59}, "homo_lumo_gap_eV": {"r²SCAN+rVV10": 6.05, "HSE06-D3(BJ)": 7.23}}, {"state": "the path's start", "is": "no minimum, but the point from which DFT's free relaxation began, as the potential's search placed it", "energy_eV": -0.47, "lengths_Å": {"H116–O101": 2.26, "La80–O111": 4.2, "O112–H116": 0.97, "La78–O101": 2.57, "La80–O101": 2.58}}, {"state": "the path's end", "is": "a minimum", "energy_eV": -1.28, "lengths_Å": {"H116–O101": 1.02, "La80–O111": 2.73, "O112–H116": 1.55, "La78–O101": 2.6, "La80–O101": 2.79}, "bonded_neighbours_Å": {"La78": "8 O at 2.42 to 2.65", "La80": "O85 2.26, O84 2.33, O88 2.54, O89 2.61, O92 2.73, O111 2.73, O101 2.79, La62 4.18", "O101": "H104 0.98, H116 1.02, La78 2.60, La80 2.79", "O111": "C110 1.26, La80 2.73", "O112": "C110 1.26", "H116": "O101 1.02"}, "bader_charges_e": {"La78": 2.18, "La80": 2.15, "O101": -1.3, "O111": -1.31, "O112": -1.28, "H116": 0.65}, "gap_eV": {"r²SCAN+rVV10": 3.94, "HSE06-D3(BJ)": 4.59}, "dipole_e_Å": 0.48}, {"state": "the surface after the step", "is": "a minimum", "lengths_Å": {"La80–O111": 2.53}, "stiff_vibrations_per_cm": [1356, 1428, 1456, 1478, 1598, 3037, 3097, 3142], "bonded_neighbours_Å": {"La78": "8 O at 2.43 to 2.71", "La80": "8 O at 2.30 to 2.78", "O111": "C110 1.27, La80 2.53, La78 2.71", "O112": "C110 1.25"}, "bader_charges_e": {"La78": 2.17, "La80": 2.16, "O111": -1.32, "O112": -1.29}, "gap_eV": {"r²SCAN+rVV10": 3.73, "HSE06-D3(BJ)": 4.33}, "band_edges_from_the_vacuum_eV": {"r²SCAN+rVV10": {"highest_filled": -4.56, "lowest_empty": -0.83}, "HSE06-D3(BJ)": {"highest_filled": -5.17, "lowest_empty": -0.84}}, "dipole_e_Å": 0.7, "other_bonds_since_the_reactants": "La78–O111 formed"}, {"state": "the leaving gas", "is": "a molecule of H₂O", "lengths_Å": {"H116–O101": 0.96}, "stiff_vibrations_per_cm": [1642, 3811, 3913], "bonded_neighbours_Å": {"O101": "H116 0.96, H104 0.96", "H116": "O101 0.96"}, "bader_charges_e": {"O101": -1.13, "H116": 0.57}, "homo_lumo_gap_eV": {"r²SCAN+rVV10": 7.22, "HSE06-D3(BJ)": 7.97}}]}, "structures": {"about": "Positions in Å of the reacting groups and the atoms that hold them, with the vacuum along +z. The slab is periodic in its plane, so two bonded atoms may be printed a cell apart. The minima and saddles are r²SCAN+rVV10's.", "the path's start": "La78 0.00 11.00 15.81; La80 -1.92 8.01 16.06; O101 -1.06 9.74 17.78; H104 -1.94 10.10 17.97; C109 -1.43 7.56 22.47; C110 -1.59 8.14 21.10; O111 -2.32 7.70 20.23; O112 -0.81 9.22 20.93; H113 -0.39 7.26 22.62; H114 -2.09 6.71 22.60; H115 -1.64 8.33 23.22; H116 -0.92 9.53 20.02", "the path's end": "La78 0.00 11.03 15.70; La80 -1.88 7.90 16.19; O101 -1.09 10.01 17.84; H104 -2.06 10.03 17.90; C109 -1.71 6.98 21.11; C110 -1.46 7.71 19.82; O111 -2.29 7.60 18.88; O112 -0.41 8.42 19.74; H113 -0.82 6.42 21.39; H114 -2.57 6.32 21.04; H115 -1.89 7.71 21.91; H116 -0.76 9.40 18.59"}, "notes_on_the_results": {"doubts": ["The old group bridged, but at the path's end O111 has no bond to La78. The new group takes that place only once the old one has gone, as the reaction energy includes."]}, "run_times": ["search for the step's paths with the learned potential PET-MAD and D3(BJ) (116 atoms): 2,833 s on 16 vCPUs (AMD EPYC).", "first guesses at the step's saddles with the learned potential PET-MAD and D3(BJ) (116 atoms): 511 s on 16 vCPUs (AMD EPYC).", "searches for saddles and their ends with a learned potential, and not DFT, 3 runs (116 atoms): 29 to 131 s each on one shared H100.", "turning groups about their bonds, with no energies: 3 s on 4 vCPUs (AMD EPYC).", "relaxations with a learned potential, and not DFT, 2 runs (113 to 116 atoms): 27 to 38 s each on one shared H100.", "checks of the proposed structures with the learned potential PET-MAD and D3(BJ), 2 runs (116 atoms): 96 to 510 s each on 8 vCPUs (Intel Xeon).", "r²SCAN+rVV10 relaxation in our DFT code, with the learned potential PET-MAD choosing the steps, 11 runs (108 to 116 atoms): 58 to 697 s each on 16 vCPUs (AMD EPYC, Intel Xeon).", "r²SCAN+rVV10 single point in our DFT code, with a search for lower electronic states, 13 runs (108 to 116 atoms): 65 to 243 s each on 16 vCPUs (AMD EPYC, Intel Xeon, Intel Xeon Platinum 8259CL).", "r²SCAN+rVV10 relaxation of a molecule in our DFT code, with the learned potential PET-MAD choosing the steps, 2 runs (3 to 8 atoms): 16 to 23 s each on 8 vCPUs (AMD EPYC, Intel Xeon).", "r²SCAN+rVV10 single point of a molecule in our DFT code, with a search for lower electronic states, 2 runs (3 to 8 atoms): 24 s each on 8 vCPUs (AMD EPYC, AMD EPYC 9755).", "r²SCAN+rVV10 search for saddles and their ends in our DFT code, with the learned potential PET-MAD choosing the steps (116 atoms): 245 s on 16 vCPUs (Intel Xeon).", "search for the lowest product with the learned potential PET-MAD and D3(BJ) (116 atoms): 481 s on 16 vCPUs (AMD EPYC).", "rev-vdW-DF2 single point in our DFT code, with a search for lower electronic states, 2 runs (108 to 113 atoms): 65 to 153 s each on 16 vCPUs (AMD EPYC, Intel Xeon).", "RPBE single point in our DFT code, with a search for lower electronic states, 2 runs (108 to 113 atoms): 51 to 53 s each on 16 vCPUs (AMD EPYC).", "HSE06-D3(BJ) single point in our DFT code, with a search for lower electronic states (113 atoms): 16 s on one H100.", "ωB97M-V single point in our DFT code, with a search for lower electronic states (113 atoms): 37 s on one H100.", "rev-vdW-DF2 single point of a molecule in our DFT code, with a search for lower electronic states, 2 runs (3 to 8 atoms): 11 to 19 s each on 8 vCPUs (AMD EPYC).", "RPBE single point of a molecule in our DFT code, with a search for lower electronic states, 2 runs (3 to 8 atoms): 10 s each on 8 vCPUs (AMD EPYC, AMD EPYC 9755).", "HSE06-D3(BJ) single point of a molecule in our DFT code, with a search for lower electronic states, 2 runs (3 to 8 atoms): 17 to 26 s each on 8 vCPUs (AMD EPYC, AMD EPYC 9755).", "ωB97M-V single point of a molecule in our DFT code, with a search for lower electronic states, 2 runs (3 to 8 atoms): 60 to 116 s each on 8 vCPUs (AMD EPYC 9755, Intel Xeon).", "HSE06-D3(BJ) single point in our DFT code, with a search for lower electronic states (108 atoms): 20 s on one H200.", "ωB97M-V single point in our DFT code, with a search for lower electronic states (108 atoms): 35 s on one H200.", "rev-vdW-DF2 single points on 2 structures in our DFT code, with a search for lower electronic states (116 atoms): 363 s on 16 vCPUs (Intel Xeon).", "RPBE single points on 2 structures in our DFT code, with a search for lower electronic states (116 atoms): 271 s on 16 vCPUs (Intel Xeon).", "HSE06-D3(BJ) single points on 2 structures in our DFT code, with a search for lower electronic states (116 atoms): 29 s on one H100.", "ωB97M-V single points on 2 structures in our DFT code, with a search for lower electronic states (116 atoms): 74 s on one H100.", "r²SCAN+rVV10 force constants by finite differences in our DFT code, 3 runs (108 to 116 atoms): 520 to 1,287 s each on 16 vCPUs (Intel Xeon).", "r²SCAN+rVV10 force constants by finite differences in our DFT code, 2 runs (3 to 8 atoms): 52 to 296 s each on 8 vCPUs (AMD EPYC 9755, Intel Xeon)."]}